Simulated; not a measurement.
{"formula": "Ag3(PF6)F2", "space_group": "C222", "property": "Raman spectrum", "method": {"name": "harmonic modes at Γ, from force constants by displacements in r²SCAN+rVV10, and Born charges and Raman tensors by perturbation theory in r²SCAN, with Placzek's formula for a powder's areas at 532 nm and 300 K, off resonance", "program": "The DFT code, with our own scripts for the modes, their symmetries and their areas", "known_error": "In our tests on 40 insulators, half of 110 measured Raman lines were met within 1.4%, and nine in ten within 7%; none of those crystals had an imaginary mode at Γ."}, "notes": ["Strongest means of largest area. Widths aren't calculated, and a narrow line may stand taller.", "A mode whose frequency is imaginary or zero has no Raman strength.", "Only a few kinds of bond are examined in naming a mode's motion, so it may also stretch others.", "A negative frequency is an imaginary one.", "Stability away from Γ wasn't calculated.", "The remaining notes are on the crystal's structure and ground state.", "r²SCAN+rVV10 puts Cu's and Ag's filled d levels too high, so such a compound's gap is typically 1 to 2 eV too narrow, and can close."], "caution": "Some of these results are doubtful; see the notes after them.", "values": {"lines_allowed_by_symmetry": 33, "strongest_line_cm-1": null, "strongest_line_percent_of_area": null, "strongest_line_efficiency_1e-9_per_cm_per_sr": null, "total_efficiency_1e-9_per_cm_per_sr": null, "lines": [{"frequency_cm-1": -55, "symmetry": "B3", "area_percent_of_strongest": null, "kinetic_energy_and_motion": "F 83%, Ag 17%"}, {"frequency_cm-1": -33, "symmetry": "B3", "area_percent_of_strongest": null, "kinetic_energy_and_motion": "F 53%, Ag 34%; shifts PF₆ groups"}, {"frequency_cm-1": 20, "symmetry": "B2", "area_percent_of_strongest": null, "kinetic_energy_and_motion": "F 74%, Ag 24%; turns PF₆ groups"}, {"frequency_cm-1": 24, "symmetry": "B3", "area_percent_of_strongest": null, "kinetic_energy_and_motion": "Ag 73%, F 24%"}, {"frequency_cm-1": 33, "symmetry": "B2", "area_percent_of_strongest": null, "kinetic_energy_and_motion": "Ag 60%, F 37%"}, {"frequency_cm-1": 62, "symmetry": "B3", "area_percent_of_strongest": null, "kinetic_energy_and_motion": "Ag 76%, F 24%"}, {"frequency_cm-1": 65, "symmetry": "B2", "area_percent_of_strongest": null, "kinetic_energy_and_motion": "Ag 98%"}, {"frequency_cm-1": 68, "symmetry": "B1", "area_percent_of_strongest": null, "kinetic_energy_and_motion": "F 57%, Ag 34%"}, {"frequency_cm-1": 89, "symmetry": "B1", "area_percent_of_strongest": null, "kinetic_energy_and_motion": "Ag 77%, F 22%"}, {"frequency_cm-1": 118, "symmetry": "B3", "area_percent_of_strongest": null, "kinetic_energy_and_motion": "F 70%, Ag 30%; turns PF₆ groups"}, {"frequency_cm-1": 137, "symmetry": "A", "area_percent_of_strongest": null, "kinetic_energy_and_motion": "Ag 94%"}, {"frequency_cm-1": 148, "symmetry": "B2", "area_percent_of_strongest": null, "kinetic_energy_and_motion": "F 63%, Ag 27%; stretches Ag–F"}, {"frequency_cm-1": 176, "symmetry": "B1", "area_percent_of_strongest": null, "kinetic_energy_and_motion": "F 84%"}, {"frequency_cm-1": 180, "symmetry": "B1", "area_percent_of_strongest": null, "kinetic_energy_and_motion": "F 94%"}, {"frequency_cm-1": 252, "symmetry": "B3", "area_percent_of_strongest": null, "kinetic_energy_and_motion": "F 95%; stretches Ag–F"}, {"frequency_cm-1": 272, "symmetry": "A", "area_percent_of_strongest": null, "kinetic_energy_and_motion": "F 95%; stretches Ag–F"}, {"frequency_cm-1": 303, "symmetry": "B3", "area_percent_of_strongest": null, "kinetic_energy_and_motion": "F 100%; bends PF₆ groups"}, {"frequency_cm-1": 310, "symmetry": "B1", "area_percent_of_strongest": null, "kinetic_energy_and_motion": "F 100%; bends PF₆ groups"}, {"frequency_cm-1": 344, "symmetry": "A", "area_percent_of_strongest": null, "kinetic_energy_and_motion": "F 99%; bends PF₆ groups"}, {"frequency_cm-1": 370, "symmetry": "B1", "area_percent_of_strongest": null, "kinetic_energy_and_motion": "F 93%; stretches Ag–F"}, {"frequency_cm-1": 373, "symmetry": "B2", "area_percent_of_strongest": null, "kinetic_energy_and_motion": "F 72%, Ag 28%; stretches Ag–F"}, {"frequency_cm-1": 454, "symmetry": "A", "area_percent_of_strongest": null, "kinetic_energy_and_motion": "F 100%; bends PF₆ groups"}, {"frequency_cm-1": 471, "symmetry": "B3", "area_percent_of_strongest": null, "kinetic_energy_and_motion": "F 98%; bends PF₆ groups"}, {"frequency_cm-1": 492, "symmetry": "B1", "area_percent_of_strongest": null, "kinetic_energy_and_motion": "F 100%; bends PF₆ groups"}, {"frequency_cm-1": 527, "symmetry": "B2", "area_percent_of_strongest": null, "kinetic_energy_and_motion": "F 99%; stretches P–F antisymmetrically"}, {"frequency_cm-1": 546, "symmetry": "B2", "area_percent_of_strongest": null, "kinetic_energy_and_motion": "F 79%, P 21%; bends PF₆ groups"}, {"frequency_cm-1": 547, "symmetry": "B3", "area_percent_of_strongest": null, "kinetic_energy_and_motion": "F 81%, P 18%; bends PF₆ groups"}, {"frequency_cm-1": 550, "symmetry": "B1", "area_percent_of_strongest": null, "kinetic_energy_and_motion": "F 83%, P 17%; bends PF₆ groups"}, {"frequency_cm-1": 572, "symmetry": "A", "area_percent_of_strongest": null, "kinetic_energy_and_motion": "F 100%; stretches P–F antisymmetrically"}, {"frequency_cm-1": 731, "symmetry": "A", "area_percent_of_strongest": null, "kinetic_energy_and_motion": "F 100%; stretches P–F symmetrically"}, {"frequency_cm-1": 758, "symmetry": "B3", "area_percent_of_strongest": null, "kinetic_energy_and_motion": "P 59%, F 41%; stretches P–F antisymmetrically"}, {"frequency_cm-1": 812, "symmetry": "B1", "area_percent_of_strongest": null, "kinetic_energy_and_motion": "P 63%, F 37%; stretches P–F antisymmetrically"}, {"frequency_cm-1": 852, "symmetry": "B2", "area_percent_of_strongest": null, "kinetic_energy_and_motion": "P 55%, F 45%; stretches P–F antisymmetrically"}], "optical_modes_by_where_symmetry_allows_them": {"Raman": "6A", "Raman and infrared": "9B1 + 8B2 + 10B3"}, "mean_electronic_permittivity": 2.51}, "structure": {"cell": {"a": 5.476, "b": 7.433, "c": 8.818}, "sites": [["Ag", "2a", 0, 0, 0], ["Ag", "4k", 0.25, 0.25, 0.7929], ["P", "2d", 0, 0, 0.5], ["F", "4g", 0, 0.2865, 0], ["F", "4h", 0, 0.2149, 0.5], ["F", "8l", 0.2099, -0.0032, 0.6307]], "relaxed_in": "r²SCAN+rVV10", "starting_structure": "a calculated one from the Alexandria database"}, "ground_state": {"method": "r²SCAN+rVV10", "program": "dft", "energy_above_hull_meV_per_atom": 115, "magnetic_order": "none"}, "notes_on_the_results": {"notes": ["Its lines under 50 cm⁻¹ aren't counted among the strongest, in the shares or in the efficiencies. They lie close to the laser's own line, and their areas go nearly as the inverse square of an unsure frequency. As calculated, and in percent of the strongest line above 50 cm⁻¹, those areas are 42 at 20, 28 at 24 and 92 at 33 cm⁻¹.", "By the unsettled areas, the line of largest area above 50 cm⁻¹, at 272 cm⁻¹ and of symmetry A, has an efficiency of 64.4 × 10⁻⁹ per cm and steradian, and 38% of the area of all the transverse lines above 50 cm⁻¹. Together, they have 170 × 10⁻⁹ per cm and steradian.", "No strongest line or area counts as a value, since the structure is unstable as calculated.", "In the vibration at 272 cm⁻¹, with the largest move of an atom taken as 0.1 Å, the first-order changes of length include 0.00 to +0.10 Å for Ag–F (2.13 to 2.37 Å long, and changing most at 2.13).", "For the three strongest lines above 50 cm⁻¹ by the unsettled areas, the sites with at least 15% of the kinetic energy are: F1 (95%) in the A line at 272 cm⁻¹; Ag2 (94%) in the A line at 137 cm⁻¹; F3 (53%) and F2 (47%) in the A line at 731 cm⁻¹. An element's sites are numbered in the structure's order.", "With a least direct gap of only 1.80 eV in r²SCAN+rVV10, the Raman strengths are rough, and in our test a gap of 1.2 eV gave ZnO the wrong strongest line. They grow fast as a gap narrows, so any error in the gap shows in them, and a laser of 2.33 eV that is near the real gap, or above it, gives other strengths, by resonance.", "An imaginary frequency means that in r²SCAN+rVV10 the crystal would distort along that vibration. Moving the atoms along the vibration at 55i cm⁻¹ would lower the space group to C2.", "Polar modes are given at their transverse frequencies, with only the Raman area that is scattered within about 15 cm⁻¹ of those. Their longitudinal and oblique waves scatter at other frequencies, up to 890 cm⁻¹, and are left out of the lines, the total and the shares.", "The remaining notes are on the crystal's structure and ground state.", "The crystal's relaxation moved far from the starting structure.", "The crystal's strongest bonds, judged by their lengths, formed layers before its relaxation, and now form a three-dimensional network."]}, "run_times": {"this_property": ["r²SCAN+rVV10 finite-difference Γ-point phonons with their ground state (12 atoms, 96 k-points): 70 s on 16 vCPUs (AMD EPYC).", "r²SCAN DFPT permittivity and Born charges with their ground state (12 atoms, 96 k-points, further k-points of its own for the field's response): 26 s on 16 vCPUs (AMD EPYC).", "r²SCAN DFPT Raman tensors and χ⁽²⁾ with their ground state (12 atoms, 75 k-points, further k-points of its own for the field's response): 2.5 min on 16 vCPUs (AMD EPYC).", "Together these used 65 vCPU-minutes."]}}